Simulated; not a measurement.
{"material": "amorphous SiO₂/largely crystalline HfO₂ with an oxide layer of 75% Te and 25% Ga", "family": "dipole layers between amorphous silica and largely crystalline hafnia", "design": {"dopant": "Ga", "codopant": "Te", "share": 75}, "added_cations_1e14_per_cm2": {"Ga": 1.81, "Te": 5.44}, "method": "Learned potentials made this structure. NEP89 quenched the two films, and PET-MAD relaxed them, and then, with every mass set to 25 u, melted the middle of the stack at 5000 K, held it at 3200 K for 4.5 ps, cooled it to 1400 K in 9 ps and then to 100 K, and relaxed it. r²SCAN at 500 eV (PAW, Γ point, dipole correction) then relaxed it for up to 12 steps, towards 0.12 eV/Å. Atoms tagged 0 stayed where the potentials put them, and those tagged 2 moved as one body. The undoped stacks' and crystalline oxides' values were calculated beforehand in the DFT code, with the same PAW files. A threshold shift is the vacuum step of a blank, which is the same stack with a layer of HfO₂, less this stack's.", "check_against_measurements": "This method missed its check: for six elements, differences between mean shifts were 0.32 V off, where 0.25 was allowed and predicting no change gives 0.44. That supports a large change's direction, and not its size. The other quantities are unchecked. No measured shift was compared for Ga. No measured shift was compared for Te.", "limits": "There is no silicon channel, gate metal or fixed charge, and the layer was put at the interface by hand. The potentials have no explicit long-range electrostatics. PET-MAD's energies favour large dipoles more than r²SCAN's do, so it probably exaggerates differences between layers. The slab's free faces can set its gap. The melt's height is fixed by an assumed volume for each oxide, which the added thickness mostly repeats.", "note": "This is one small glass. Its step scatters from glass to glass by 0.6 to 1.2 V, depending on the layer, so only the mean of many is a prediction. A state's shares are as the DFT code divides it among the atoms, and another division would give other shares.", "zero_of_the_shifts": "The blank only adds HfO₂ to HfO₂, which should shift nothing, yet its vacuum step lies 0.26 ± 0.05 V from that of the stack with no layer, for an unknown cause. So the zero of these shifts is unsure by about that much, and those from the blank were mostly more negative than the measured ones.", "threshold_shift_of_all_cells_V": {"mean": -0.64, "standard_error": 0.068, "cells": 127, "mean_from_the_stack_with_no_layer": -0.374}, "r2SCAN": {"vacuum_step_hafnia_less_silica_eV": -0.715, "slab_gap_eV": 2.837, "highest_filled_state_shares": {"O": 0.96, "Si": 0.0, "Hf": 0.04, "Ga": 0.0, "Te": 0.0}, "lowest_empty_state_shares": {"O": 0.47, "Si": 0.0, "Hf": 0.05, "Ga": 0.0, "Te": 0.48}, "threshold_shift_V": -0.981, "largest_force_left_eV_per_angstrom": 0.182, "dopants": {"Ga": {"effective_coordination_number": 4.35, "oxygen_bond_angstrom": 1.89, "share_of_its_oxygens_on_Si": 0.33, "share_of_its_oxygens_on_Hf": 0.67}, "Te": {"effective_coordination_number": 3.01, "oxygen_bond_angstrom": 1.92, "share_of_its_oxygens_on_Si": 0.12, "share_of_its_oxygens_on_Hf": 0.76}}, "Si_O_Si_bridges": 45, "oxygens_on_one_Si": 6, "O_O_bonds": 0}, "structure_from_the_learned_potentials": {"cell_angstrom": [10.5, 10.5, 30.0], "elements": "O O O O O Si Si O O O O O O O Si O O Si O O O Si Si Si Si O O Si O O O Si O Si O O O O O O O Si O O O Si O Si O O Si Si O O Si O Si O O Si Si O O O Si O Si O O Si O Si O O O O Hf Hf O Hf Hf O O O O O O O O Hf O O Hf Hf O Hf O Hf Hf O O O Hf O Hf Hf O Hf O Hf O O O O Hf O Hf Hf O Hf O Hf O Hf O O O O O O O O O O O O O O O Hf Hf Hf O O O Ga Te O O O Te O O O Te Te O Te O O O Te O O Ga O O", "tags": "00010000110000011110000101110100111110010010011010111110110100111001111021121221221111122221212221111121122211212212122211121112221211222121211211111111111111111111111", "positions_angstrom": [[8.595, 2.858, 5.404], [7.49, 2.323, 7.714], [4.572, 2.184, 7.998], [4.47, 6.384, 12.088], [8.938, 7.068, 8.655], [7.246, 3.088, 6.305], [4.482, 1.883, 6.409], [7.182, 4.684, 6.588], [7.996, 2.97, 11.682], [4.71, 0.128, 9.667], [0.291, 10.341, 8.068], [3.583, 8.041, 5.952], [9.866, 8.601, 6.362], [5.073, 6.066, 6.516], [10.054, 2.414, 6.006], [10.004, 4.656, 11.68], [1.93, 5.515, 12.224], [4.598, 1.746, 9.572], [3.317, 2.131, 10.522], [5.875, 2.416, 5.725], [7.478, 7.368, 6.554], [3.532, 6.531, 6.556], [8.811, 2.454, 8.636], [4.324, 8.005, 12.171], [6.568, 6.095, 7.091], [8.819, 3.851, 9.414], [2.155, 10.386, 10.403], [5.245, 3.412, 13.515], [2.935, 6.519, 8.077], [3.41, 4.902, 10.154], [10.207, 0.818, 5.668], [3.209, 9.513, 6.54], [3.933, 3.908, 12.685], [10.081, 8.796, 11.95], [0.62, 9.392, 12.984], [0.915, 1.85, 11.846], [8.988, 1.159, 9.556], [2.65, 5.409, 5.742], [6.499, 6.269, 8.712], [5.961, 2.331, 10.244], [4.184, 0.282, 6.164], [2.167, 3.931, 6.283], [0.989, 5.75, 9.768], [8.343, 9.506, 8.181], [10.048, 2.59, 7.616], [7.66, 6.823, 9.684], [5.873, 2.059, 12.882], [9.527, 10.202, 9.078], [7.841, 5.718, 10.87], [0.786, 3.398, 5.58], [3.468, 5.162, 11.761], [2.329, 1.157, 11.455], [9.917, 9.442, 10.452], [3.801, 8.393, 10.664], [0.601, 5.824, 11.341], [2.064, 4.099, 7.918], [3.416, 9.639, 9.703], [3.341, 8.314, 13.397], [1.741, 9.798, 5.944], [8.613, 4.285, 10.929], [8.673, 8.107, 7.386], [3.147, 9.31, 8.142], [10.429, 7.22, 11.707], [5.799, 8.701, 12.445], [7.146, 9.155, 11.658], [3.262, 2.797, 5.879], [2.335, 5.307, 8.989], [7.202, 8.231, 10.331], [7.147, 0.269, 11.458], [6.776, 1.845, 11.559], [8.499, 8.778, 12.522], [0.245, 10.005, 6.478], [3.947, 2.784, 24.529], [1.159, 9.755, 18.593], [5.709, 7.742, 19.002], [1.506, 2.783, 24.59], [9.582, 4.556, 20.34], [2.655, 4.532, 24.164], [9.155, 8.032, 22.575], [0.71, 8.139, 20.175], [0.066, 6.282, 23.065], [9.196, 9.787, 24.526], [7.804, 3.282, 20.19], [5.109, 6.163, 20.971], [4.966, 3.158, 15.078], [6.176, 1.201, 19.039], [6.883, 10.169, 16.602], [9.195, 2.787, 24.528], [6.754, 2.784, 24.583], [2.654, 1.032, 24.163], [6.435, 1.035, 22.765], [3.983, 2.732, 17.64], [7.901, 4.534, 24.157], [0.643, 1.056, 19.67], [1.505, 9.781, 24.588], [0.068, 2.784, 23.06], [9.158, 1.041, 22.572], [5.824, 3.47, 16.882], [4.267, 1.172, 20.325], [9.561, 5.566, 15.936], [9.741, 7.747, 18.925], [10.487, 2.798, 20.824], [2.654, 8.031, 24.165], [9.17, 8.672, 15.697], [9.483, 3.593, 16.657], [5.316, 6.285, 23.055], [6.431, 4.535, 22.766], [7.902, 8.033, 24.157], [0.175, 6.257, 20.901], [2.667, 9.225, 17.369], [3.907, 1.035, 22.578], [1.455, 7.314, 16.791], [6.755, 6.285, 24.581], [3.948, 9.787, 24.535], [6.206, 4.608, 20.255], [3.906, 8.038, 22.578], [4.327, 7.915, 20.493], [7.904, 1.035, 24.155], [1.183, 1.033, 22.774], [0.07, 9.782, 23.059], [2.618, 7.787, 19.585], [9.626, 7.242, 16.973], [7.665, 2.88, 17.056], [5.317, 2.784, 23.056], [5.723, 4.934, 18.329], [2.436, 1.559, 20.231], [7.494, 9.429, 19.535], [1.181, 4.535, 22.778], [1.507, 6.282, 24.596], [3.95, 6.285, 24.532], [0.214, 9.898, 20.94], [6.755, 9.785, 24.583], [9.178, 1.201, 18.934], [4.981, 9.796, 20.889], [9.152, 4.54, 22.573], [3.903, 4.538, 22.575], [9.196, 6.284, 24.537], [6.58, 7.714, 15.264], [1.183, 8.029, 22.777], [5.746, 6.838, 17.006], [5.316, 9.785, 23.06], [5.893, 9.764, 18.267], [8.471, 3.664, 14.664], [6.432, 8.035, 22.766], [3.006, 0.646, 12.834], [2.258, 9.752, 13.773], [2.257, 5.979, 15.642], [3.989, 5.95, 16.266], [6.592, 5.199, 15.92], [0.268, 2.544, 15.384], [7.518, 9.356, 15.015], [9.174, 0.842, 13.733], [7.827, 5.91, 20.262], [9.821, 4.533, 18.394], [7.808, 1.24, 20.183], [10.125, 2.343, 13.45], [2.293, 9.991, 15.633], [2.387, 2.496, 16.576], [5.218, 2.885, 20.884], [4.578, 8.508, 16.981], [3.945, 10.418, 18.536], [7.717, 5.355, 14.368], [6.308, 4.646, 13.285], [1.769, 4.429, 16.678], [7.836, 7.603, 19.47], [1.085, 2.126, 17.868], [7.715, 7.139, 17.594]]}, "structure_after_r2SCAN": {"cell_angstrom": [10.5, 10.5, 30.0], "elements": "O O O O O Si Si O O O O O O O Si O O Si O O O Si Si Si Si O O Si O O O Si O Si O O O O O O O Si O O O Si O Si O O Si Si O O Si O Si O O Si Si O O O Si O Si O O Si O Si O O O O Hf Hf O Hf Hf O O O O O O O O Hf O O Hf Hf O Hf O Hf Hf O O O Hf O Hf Hf O Hf O Hf O O O O Hf O Hf Hf O Hf O Hf O Hf O O O O O O O O O O O O O O O Hf Hf Hf O O O Ga Te O O O Te O O O Te Te O Te O O O Te O O Ga O O", "tags": "00010000110000011110000101110100111110010010011010111110110100111001111021121221221111122221212221111121122211212212122211121112221211222121211211111111111111111111111", "positions_angstrom": [[8.595, 2.858, 5.404], [7.49, 2.323, 7.714], [4.572, 2.184, 7.998], [4.402, 6.47, 12.118], [8.938, 7.068, 8.655], [7.246, 3.088, 6.305], [4.482, 1.883, 6.409], [7.182, 4.684, 6.588], [7.992, 2.99, 11.652], [4.686, 0.152, 9.697], [0.291, 10.341, 8.068], [3.583, 8.041, 5.952], [9.866, 8.601, 6.362], [5.073, 6.066, 6.516], [10.054, 2.414, 6.006], [9.994, 4.675, 11.636], [1.916, 5.503, 12.224], [4.613, 1.771, 9.561], [3.335, 2.251, 10.448], [5.875, 2.416, 5.725], [7.478, 7.368, 6.554], [3.532, 6.531, 6.556], [8.811, 2.454, 8.636], [4.256, 8.089, 12.173], [6.568, 6.095, 7.091], [8.801, 3.864, 9.391], [2.096, 10.545, 10.279], [5.356, 3.567, 13.541], [2.935, 6.519, 8.077], [3.414, 4.945, 10.168], [10.207, 0.818, 5.668], [3.209, 9.513, 6.54], [3.984, 3.995, 12.747], [10.087, 8.797, 11.904], [0.63, 9.475, 12.87], [1.042, 1.998, 11.917], [9.002, 1.162, 9.563], [2.65, 5.409, 5.742], [6.499, 6.269, 8.712], [5.966, 2.348, 10.244], [4.184, 0.282, 6.164], [2.167, 3.931, 6.283], [0.989, 5.767, 9.756], [8.343, 9.506, 8.181], [10.048, 2.59, 7.616], [7.651, 6.847, 9.674], [5.901, 2.158, 12.924], [9.527, 10.202, 9.078], [7.843, 5.748, 10.856], [0.786, 3.398, 5.58], [3.469, 5.197, 11.778], [2.377, 1.265, 11.368], [9.932, 9.403, 10.404], [3.644, 8.47, 10.703], [0.601, 5.828, 11.327], [2.064, 4.099, 7.918], [3.358, 9.705, 9.692], [3.292, 8.406, 13.437], [1.741, 9.798, 5.944], [8.594, 4.306, 10.904], [8.673, 8.107, 7.386], [3.147, 9.31, 8.142], [10.447, 7.221, 11.731], [5.736, 8.768, 12.365], [7.111, 9.189, 11.627], [3.262, 2.797, 5.879], [2.335, 5.307, 8.989], [7.183, 8.262, 10.301], [7.156, 0.318, 11.501], [6.758, 1.894, 11.58], [8.498, 8.8, 12.451], [0.245, 10.005, 6.478], [4.042, 3.687, 24.138], [1.324, 10.624, 18.318], [5.892, 8.567, 18.664], [1.601, 3.686, 24.198], [9.705, 5.472, 19.99], [2.75, 5.435, 23.772], [9.25, 8.935, 22.184], [0.831, 9.02, 19.812], [0.162, 7.185, 22.674], [9.291, 10.69, 24.134], [7.949, 4.152, 19.808], [5.222, 7.07, 20.6], [5.176, 3.413, 15.145], [6.304, 2.153, 18.419], [7.2, 10.78, 16.292], [9.29, 3.69, 24.136], [6.849, 3.687, 24.191], [2.749, 1.935, 23.771], [6.53, 1.938, 22.373], [4.034, 3.483, 17.724], [7.996, 5.437, 23.765], [0.715, 1.894, 19.416], [1.6, 10.684, 24.197], [0.163, 3.687, 22.668], [9.253, 1.944, 22.18], [6.074, 3.98, 16.887], [4.36, 2.102, 19.778], [9.673, 6.024, 15.495], [9.862, 8.618, 18.59], [10.601, 3.713, 20.44], [2.749, 8.934, 23.774], [9.376, 9.006, 15.505], [9.798, 4.195, 16.45], [5.411, 7.188, 22.664], [6.526, 5.438, 22.374], [7.997, 8.936, 23.766], [0.318, 7.127, 20.529], [2.78, 9.862, 17.137], [4.002, 1.938, 22.186], [1.613, 7.856, 16.532], [6.85, 7.188, 24.189], [4.043, 10.69, 24.143], [6.339, 5.492, 19.997], [4.001, 8.941, 22.187], [4.46, 8.822, 20.115], [7.999, 1.938, 23.763], [1.278, 1.936, 22.382], [0.165, 10.685, 22.667], [2.759, 8.64, 19.182], [9.778, 7.546, 16.822], [7.996, 3.713, 17.002], [5.412, 3.687, 22.665], [5.836, 5.63, 18.076], [2.523, 2.4, 19.854], [7.584, 10.314, 19.151], [1.276, 5.438, 22.386], [1.602, 7.185, 24.204], [4.045, 7.188, 24.14], [0.258, 10.746, 20.584], [6.85, 10.688, 24.192], [9.302, 2.033, 18.609], [5.075, 10.731, 20.444], [9.247, 5.443, 22.181], [3.998, 5.441, 22.184], [9.291, 7.186, 24.145], [6.777, 8.269, 15.053], [1.278, 8.932, 22.385], [5.899, 7.477, 16.687], [5.411, 10.688, 22.668], [6.006, 10.53, 17.827], [8.588, 3.971, 14.551], [6.527, 8.938, 22.375], [3.166, 0.642, 12.621], [2.243, 9.948, 13.641], [2.436, 6.651, 15.286], [4.157, 6.597, 15.898], [6.682, 5.674, 15.695], [0.546, 3.126, 15.059], [7.858, 9.847, 14.779], [9.517, 0.975, 14.079], [7.97, 6.783, 19.979], [10.01, 5.642, 17.992], [7.862, 2.125, 19.747], [10.202, 2.517, 13.419], [2.277, 10.456, 15.391], [2.579, 3.202, 16.5], [5.38, 3.726, 20.485], [4.721, 9.198, 16.678], [4.065, 11.231, 18.075], [7.817, 5.637, 14.164], [6.408, 4.752, 13.174], [1.99, 5.06, 16.347], [7.961, 8.471, 19.117], [1.037, 3.059, 17.604], [7.859, 7.648, 17.369]]}, "run_times": ["melt and quench of 2 cells with the learned potential PET-MAD, 64 runs (167 atoms): 2,304 to 5,700 s each on 4 vCPUs (AMD EPYC, Intel Xeon).", "r²SCAN relaxation, 128 runs (167 atoms): 124 to 1,288 s each on 16 vCPUs (AMD EPYC, Intel Xeon).", "HSE06 single point, 3 runs (167 atoms): 437 to 602 s each on 16 vCPUs (AMD EPYC)."]}